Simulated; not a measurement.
{"formula": "Ba5Ga6O14", "space_group": "Cmc2_1", "property": "elastic stiffness", "method": {"name": "r²SCAN, from the stresses under small strains with the atoms relaxed, at 0 K", "program": "dft", "known_error": "In our tests of r²SCAN on semiconductors and insulators without moments, the bulk modulus was typically 6% from the measured one (167 crystals), and the shear modulus 4%, mostly too high (57)."}, "notes": ["The remaining notes are on the crystal's structure and ground state.", "The gap in r²SCAN is typically 20 to 30% too narrow, by our tests."], "caution": "Some of these results are doubtful; see the notes after them.", "structure": {"cell": {"a": 12.083, "b": 11.72, "c": 11.445}, "sites": [["Ba", "4a", 0, 0.0113, 0], ["Ba", "8b", 0.1433, 0.3345, 0.0407], ["Ba", "8b", 0.1539, 0.3652, 0.4706], ["Ga", "4a", 0, 0.1987, 0.2796], ["Ga", "4a", 0, 0.4922, 0.7584], ["Ga", "8b", 0.1364, 0.1545, 0.7362], ["Ga", "8b", 0.2413, 0.0959, 0.2573], ["O", "4a", 0, 0.1615, 0.6653], ["O", "4a", 0, 0.1936, 0.1234], ["O", "4a", 0, 0.355, 0.3132], ["O", "4a", 0, 0.494, 0.5995], ["O", "8b", 0.128, 0.4428, 0.8367], ["O", "8b", 0.127, 0.1434, 0.3569], ["O", "8b", 0.1504, 0.151, 0.8935], ["O", "8b", 0.2056, 0.0261, 0.6616], ["O", "8b", 0.2183, 0.2764, 0.6709]], "relaxed_in": "r²SCAN", "starting_structure": "a calculated one from the Materials Project"}, "values": {"bulk_modulus_GPa": null, "shear_modulus_GPa": null, "young_modulus_GPa": null, "poisson_ratio": null, "elastically_stable": null, "elastic_constants_GPa": null, "density_g_per_cm3": 5.45}, "ground_state": {"method": "r²SCAN", "program": "dft", "energy_above_hull_meV_per_atom": 42, "magnetic_order": "none"}, "notes_on_the_results": {"notes": ["A strain of about 1% moves atoms by up to 0.34 Å, too far for the stresses to be taken as linear in it, so there are no reliable elastic constants. The crystal is very soft along that motion, or unstable. Atoms of the site Ba3, counting that element's sites in the structure's order, move furthest, one of them roughly along [1−10], under the strain ε₃ = −1%, ε₆ = +1.5% (x along a and y in the plane of a and b).", "A linear fit to the stresses all the same gives, in GPa, C₁₁ = 137, C₁₂ = 58.6, C₁₃ = 48.7, C₂₂ = 146, C₂₃ = 53.0, C₃₃ = 137, C₄₄ = 32.1, C₅₅ = 2.6, C₆₆ = 14.9 (atoms relaxed under strains of about 1%, x along a and y in the plane of a and b). Hill's mean of those gives a bulk modulus of 82.2 GPa and a shear modulus of 18.4 GPa. These numbers may be far off, and don't count as results."]}, "run_times": {"this_property": ["r²SCAN relaxation in a fixed cell for the elastic constants, 5 runs (50 atoms, 32 k-points): from 59 s to 3.5 min (both of those: 5 steps) on 16 vCPUs, summing to 9.6 min.", "r²SCAN relaxation in a fixed cell for the elastic constants (50 atoms, 32 k-points, 7 steps): 7 s on one H100 GPU.", "Together these used 2.6 vCPU-hours and 7 s of an H100."]}}